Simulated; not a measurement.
{"formula": "Cs2Mn3CrF12", "space_group": "R-3m", "property": "relaxed structure and formation energy", "method": {"name": "r²SCAN+U (U = 1.7 eV on Mn and 1 eV on Cr)", "program": "dft", "known_error": "On oxides and halides with a U in our tests, it missed measured formation enthalpies by 0.03 eV per atom and volumes by 1% on average. Its competing phases and elements may have used any of our builds. Put on one zero, their energies agreed within 0.13 meV per atom in nine of ten, but about one magnetic run in fifty ended in another state."}, "notes": ["A learned potential took the relaxation's first steps, and DFT finished it. No distortion of lower symmetry was looked for, except any that an order of spins or orbitals brings, so the crystal may be unstable against one.", "The hull is built from a list of measured and predicted phases of these elements, in the same method. Most of those were relaxed by a learned potential and then loosely by DFT, which in a few left the potential's cell as it was.", "The energies of the metals with a U, and of O₂, F₂ and Cl₂, each have a shift that is fitted to measured formation enthalpies.", "In our tests on fluorides of Cr and Co, the method favoured the metal's higher valence by about 0.2 eV per metal atom, which bears on the energy above the hull.", "A label such as F1 counts that element's sites, in the structure's order.", "The formation energy is relative to bcc Cs, Mn's fitted energy, Cr's fitted energy and F₂'s fitted energy.", "Our list of phases has no other structure of this formula, so none was compared.", "r²SCAN+U can choose the wrong magnetic order, or give one to a crystal that really has none."], "caution": "Some of these results are doubtful; see the notes after them.", "values": {"formation_energy_eV_per_atom": -3.037, "energy_above_hull_meV_per_atom": 0, "band_gap_eV": 0.0, "states_at_fermi_level_per_eV_per_atom": 0.02, "unenhanced_sommerfeld_coefficient_mJ_per_K2_per_mol_of_atoms": 0.06, "density_g_per_cm3": 3.99, "volume_Å3_per_atom": 16.43, "magnetic_order": "ferromagnetic", "kind_of_order_is_decided_in_this_method": true, "net_moment_μB_per_formula_unit": 17.0, "dimensions_of_bonding": 3, "is_polar": false, "nearest_neighbours_Å": {"Cr–F": 1.91, "Mn–F": 2.0, "Cs–F": 3.24}, "neighbours": {"Cs": "18 F (6 at 3.24 to 3.25 and 12 at 3.76 to 3.86 Å)", "Mn": "6 F (4 at 2.00 and 2 at 2.11 Å) [MnF₆ octahedron]", "Cr": "6 F at 1.91 Å [CrF₆ octahedron]", "F1": "1 Cr at 1.91 Å, 1 Mn at 2.11 Å (Cr–F–Mn 139°) and 3 Cs (1 at 3.25 and 2 at 3.76 Å)", "F2": "2 Mn at 2.00 Å (136° apart) and 3 Cs (1 at 3.24, 1 at 3.77 and 1 at 3.86 Å)"}, "shortest_distances_of_other_pairs_Å": {"Mn–Mn": 3.71, "Mn–Cr": 3.77}, "lowest_mixture_of_other_formulas": [{"formula": "CsMnCrF6", "space_group": "Imma", "share_of_atoms": 0.5, "formation_energy_eV_per_atom": -3.089, "structure_is_from": "the Materials Project"}, {"formula": "CsMnF4", "space_group": "P4/n", "share_of_atoms": 0.333, "formation_energy_eV_per_atom": -2.977, "structure_is_from": "the Materials Project"}, {"formula": "MnF2", "space_group": "P4_2/mnm", "share_of_atoms": 0.167, "formation_energy_eV_per_atom": -2.953, "structure_is_from": "the Materials Project"}], "energy_above_that_mixture_meV_per_atom": -8}, "structure": {"cell": {"a": 7.421, "c": 18.607}, "sites": [["Cs", "6c", 0, 0, 0.3737], ["Mn", "9d", 0.5, 0, 0.5], ["Cr", "3a", 0, 0, 0], ["F", "18h", 0.1237, 0.8763, 0.9427], ["F", "18h", 0.1283, 0.8717, 0.1916]], "relaxed_in": "r²SCAN+U (U = 1.7 eV on Mn and 1 eV on Cr)", "before_relaxation": {"source": "a guess, made by putting other elements into another crystal's structure, and relaxing or resizing it with learned potentials", "space_group": "R-3m", "cell": {"a": 7.409, "c": 18.546}, "sites": [["Cs", "6c", 0, 0, 0.3738], ["Mn", "9d", 0.5, 0, 0.5], ["Cr", "3a", 0, 0, 0], ["F", "18h", 0.124, 0.876, 0.9425], ["F", "18h", 0.1281, 0.8719, 0.1907]]}}, "notes_on_the_results": {"notes": ["The states at the Fermi level are averaged over about 0.1 eV. Its bands overlap so little that this average may be what gives it most of them, so they and the Sommerfeld coefficient are only rough.", "Through its 6 F, Mn shares corners with 4 Mn (Mn–F–Mn 136°) and 2 Cr. Through its 6 F, Cr shares corners with 6 Mn. That count leaves out Cs.", "The relaxed crystal is itself among the listed phases, one built by analogy with a form of Cs₂LiMn₃F₁₂.", "Occupations of the d shells' natural orbitals, out of 1 for each spin, with U = 1 eV on Cr and 1.7 eV on Mn: Mn, majority 1.00 × 3, 0.98, 0.79 and minority 0.11, 0.08, 0.04, 0.03 × 2; Cr, majority 0.97 × 3, 0.25 × 2 and minority 0.19 × 2, 0.09 × 2, 0.08.", "The electrons with a U may settle in several states, and this is the lowest that a search found in this cell.", "Any gap is under 0.05 eV, as the valence and conduction bands touch or nearly do. They are at most 0.01 eV apart.", "The crystal comes out as a metal with its U, which suits insulators: a U favours moments, and an order of charges or orbitals that would open a gap can be missed."]}, "run_times": {"relaxation_and_ground_state": ["The learned potential PET-OMat, first guess at the structure, which DFT may not use (18 atoms): 8 s on 4 vCPUs (Intel Xeon).", "r²SCAN+U single point, 9 runs (18 atoms, spin-polarised): from 11 s (16 k-points, light settings) to 35 s (50 k-points, light settings) on 4 vCPUs, summing to 3.2 min.", "r²SCAN+U single point, 8 runs (spin-polarised): from 13 s (18 atoms, 5×5×5 k-mesh) to 37 s (36 atoms, 64 k-points) on 16 vCPUs (Intel Xeon), summing to 3.3 min.", "r²SCAN+U search for the lowest filling of the orbitals, 2 runs (18 atoms, 2×2×2 k-mesh, spin-polarised, light settings): 24 to 32 s each on 4 vCPUs (Intel Xeon).", "r²SCAN+U relaxation (18 atoms, 5×5×5 k-mesh, spin-polarised, 5 steps): 40 s on 16 vCPUs (Intel Xeon).", "r²SCAN+U single point with band energies, 4 runs (18 atoms, 128 k-points, spin-polarised): from 13 s (bands at 12 k-points) to 30 s (bands at 46 k-points) on 16 vCPUs, summing to 90 s.", "Together these used 1.7 vCPU-hours."]}}